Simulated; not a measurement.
{"formula": "Co3Rh3Pt2", "space_group": "Pmmm", "property": "relaxed structure and formation energy", "method": {"name": "r²SCAN", "program": "dft", "known_error": "On magnetic metals in our tests, it missed measured formation enthalpies by 0.08 eV per atom and volumes by 2% on average. Its competing phases and elements may have used any of our builds. Put on one zero, their energies agreed within 0.13 meV per atom in nine of ten, but about one magnetic run in fifty ended in another state."}, "notes": ["A learned potential took the relaxation's first steps, and DFT finished it. No distortion of lower symmetry was looked for, except any that an order of spins or orbitals brings, so the crystal may be unstable against one.", "The values with spin–orbit coupling rest on a further run, with no atom moved and the spins started along c. All the others leave it out.", "The hull is built from a list of measured and predicted phases of these elements, in the same method. Most of those were relaxed by a learned potential and then loosely by DFT, which in a few left the potential's cell as it was.", "In our tests the cohesive energies of 22 transition metals missed by 0.4 eV per atom on average, and a compound carries its elements' errors in proportion.", "The states at the Fermi level are averaged over about 0.1 eV.", "A label such as Co1 counts that element's sites, in the structure's order.", "The formation energy is relative to ferromagnetic fcc Co (lower in r²SCAN than its usual form), fcc Rh and fcc Pt.", "Our list of phases has no other structure of this formula, so none was compared.", "r²SCAN puts the magnetic metals Cr, Fe and Co too low in energy beside many of their compounds, so one that has been made can seem unstable, most of all where that element is among its competing phases. In our tests, the formation energies of CoSb, Co₂P, Zr₂Co, HfCo₂, FeGe, FeSi and Cr₃Si lay about 0.1 to 0.2 eV per atom above measured ones, but those of Pt's alloys with Cr or Fe (CrPt₃, FePt, FePt₃ and Fe₃Pt) lay about as far below.", "The magnetic orders were compared without spin–orbit coupling, which is strong on Rh, and can change which is lowest.", "r²SCAN can give a metal moments that are too large, or that the real one lacks, and can choose the wrong order."], "structure": {"cell": {"a": 3.755, "b": 3.797, "c": 7.504}, "sites": [["Co", "1a", 0, 0, 0], ["Co", "2r", 0, 0.5, 0.2443], ["Rh", "1c", 0, 0, 0.5], ["Rh", "1f", 0.5, 0.5, 0], ["Rh", "1h", 0.5, 0.5, 0.5], ["Pt", "2s", 0.5, 0, 0.2454]], "relaxed_in": "r²SCAN", "before_relaxation": {"source": "a calculated one from the Alexandria database", "space_group": "Pmmm", "cell": {"a": 3.753, "b": 3.809, "c": 7.583}, "sites": [["Co", "1a", 0, 0, 0], ["Co", "2r", 0, 0.5, 0.2446], ["Rh", "1c", 0, 0, 0.5], ["Rh", "1f", 0.5, 0.5, 0], ["Rh", "1h", 0.5, 0.5, 0.5], ["Pt", "2s", 0.5, 0, 0.245]]}}, "values": {"formation_energy_eV_per_atom": -0.052, "energy_above_hull_meV_per_atom": 29, "cohesive_energy_eV_per_atom": 5.28, "band_gap_eV": 0.0, "states_at_fermi_level_per_eV_per_atom": 0.9, "unenhanced_sommerfeld_coefficient_mJ_per_K2_per_mol_of_atoms": 2.11, "density_g_per_cm3": 13.59, "volume_Å3_per_atom": 13.37, "magnetic_order": "ferromagnetic", "kind_of_order_is_decided_in_this_method": true, "net_moment_μB_per_formula_unit": 9.16, "formation_energy_with_spin_orbit_eV_per_atom": -0.049, "band_gap_with_spin_orbit_eV": 0.0, "states_at_fermi_level_with_spin_orbit_per_eV_per_atom": 0.91, "dimensions_of_bonding": 3, "is_polar": false, "nearest_neighbours_Å": {"Co–Rh": 2.62, "Co–Pt": 2.63, "Rh–Rh": 2.67}, "neighbours": {"Co1": "4 Pt at 2.63 Å, 4 Co at 2.64 Å and 4 Rh at 2.67 Å [cuboctahedron]", "Co2": "6 Rh (2 at 2.62, 2 at 2.68 and 2 at 2.70 Å), 2 Co at 2.64 Å and 4 Pt at 2.67 Å [cuboctahedron]", "Rh1": "4 Rh at 2.67 Å, 4 Pt at 2.68 Å and 4 Co at 2.70 Å [cuboctahedron]", "Rh2": "8 Co (4 at 2.62 and 4 at 2.67 Å) and 4 Pt at 2.64 Å [cuboctahedron]", "Rh3": "4 Rh at 2.67 Å, 4 Co at 2.68 Å and 4 Pt at 2.69 Å [cuboctahedron]", "Pt": "6 Co (2 at 2.63 and 4 at 2.67 Å) and 6 Rh (2 at 2.64, 2 at 2.68 and 2 at 2.69 Å) [cuboctahedron]"}, "shortest_distances_of_other_pairs_Å": {"Pt–Pt": 3.68}, "lowest_mixture_of_other_formulas": [{"formula": "Co3Pt", "space_group": "P6_3/mmc", "share_of_atoms": 0.4, "formation_energy_eV_per_atom": -0.117, "structure_is_from": "the Materials Project"}, {"formula": "Rh", "share_of_atoms": 0.375}, {"formula": "CoPt2", "space_group": "I4/mmm", "share_of_atoms": 0.225, "formation_energy_eV_per_atom": -0.152, "structure_is_from": "Alexandria"}], "energy_above_that_mixture_meV_per_atom": 29}, "run_times": {"relaxation_and_ground_state": ["The learned potential PET-OMat, first guess at the structure, which DFT may not use (8 atoms): 14 s on 4 vCPUs (AMD EPYC).", "r²SCAN single point, 15 runs (8 atoms): from 11 s (294 k-points, light settings) to 46 s (320 k-points, spin-polarised, light settings) on 4 vCPUs (Intel Xeon), summing to 7.5 min.", "r²SCAN single point, 17 runs (spin-polarised): from 12 s (16 atoms, 160 k-points, light settings) to 80 s (16 atoms, 147 k-points, light settings) on 16 vCPUs, summing to 6.6 min.", "r²SCAN relaxation, 5 runs (spin-polarised): from 11 s (8 atoms, 392 k-points, 5 steps) to 43 s (16 atoms, 400 k-points, 4 steps) on 16 vCPUs (AMD EPYC), summing to 1.8 min.", "r²SCAN single point with band energies (8 atoms, 800 k-points, bands at 342 k-points, spin-polarised): 24 s on 16 vCPUs (Intel Xeon).", "r²SCAN single point with density of states (8 atoms, 160 k-points, 1,280-point k-mesh for the density of states, spin-polarised): 13 s on 16 vCPUs (AMD EPYC).", "r²SCAN+SOC single point with density of states (8 atoms, 160 k-points, 1,280-point k-mesh for the density of states): 33 s on 16 vCPUs (AMD EPYC).", "Together these used 3.0 vCPU-hours."]}}